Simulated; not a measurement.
{"formula": "MgBeS2", "space_group": "I-42d", "property": "electric field gradients and quadrupole couplings", "method": {"name": "r²SCAN", "program": "dft", "known_error": "In our tests on 74 crystals, 83 quadrupole couplings of various elements lay typically 10% from the measured ones, and within 25% four times in five, though small ones can be far off."}, "notes": ["The gradients are for atoms at rest. Vzz is the tensor's principal value of largest size. A coupling is the size of eQVzz/h, for the isotope's tabulated quadrupole moment Q (Stone, IAEA, INDC(NDS)-0833, 2021).", "The remaining notes are on the crystal's structure and ground state.", "The gap in r²SCAN is typically 20 to 30% too narrow, by our tests."], "values": {"sites": {"Mg": {"Vzz_1e21_V_per_m2": 0.91, "asymmetry": 0.0, "Vzz_axis": "along c", "isotope": "25Mg", "quadrupole_coupling_size_MHz": 4.36, "highest_NQR_line_MHz": 1.31}, "Be": {"Vzz_1e21_V_per_m2": -0.032, "asymmetry": 0.0, "isotope": "9Be", "quadrupole_coupling_size_MHz": 0.041, "highest_NQR_line_MHz": 0.02}, "S": {"Vzz_1e21_V_per_m2": -2.87, "asymmetry": 0.78, "isotope": "33S", "quadrupole_coupling_size_MHz": 4.82, "highest_NQR_line_MHz": 2.64}}}, "structure": {"cell": {"a": 5.361, "c": 10.104}, "sites": [["Mg", "4a", 0, 0, 0], ["Be", "4b", 0, 0, 0.5], ["S", "8d", 0.2986, 0.25, 0.125]], "relaxed_in": "r²SCAN", "starting_structure": "a calculated one from the Alexandria database"}, "ground_state": {"method": "r²SCAN", "program": "dft", "energy_above_hull_meV_per_atom": 63, "magnetic_order": "none"}, "run_times": {"this_property": ["r²SCAN single point with electric field gradients (8 atoms, 245 k-points): 3 s on 4 vCPUs (AMD EPYC)."]}}